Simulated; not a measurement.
{"formula": "Ti5Sn3S", "space_group": "P6_3/mcm", "property": "optical response and colour of a metal", "method": {"name": "r²SCAN", "program": "dft", "known_error": "In our tests on 21 metals, its reflectance near 633 nm missed the measured one by 4 percentage points in the median, but by 19 to 28 in copper, TiN and AuAl₂, and in an earlier test by 38 in VN."}, "notes": ["The spectrum is that of independent particles, without local fields or spin–orbit coupling. The free electrons' damping isn't calculated, but taken as 0.1 eV. The transitions between bands are smeared by 0.1 eV, and their lifetimes, which would smooth peaks and dips, are left out.", "A reflectance is a flat surface's at normal incidence, and the colour is that of its mirror reflection in daylight. They and ε are means over polarisations. The film is free-standing and has that mean ε, and the sunlight is AM1.5G. The sphere is far smaller than the wavelength, and a value for a range is a mean over photon energy.", "The lowest plasmon is taken as the first energy at which ε₁ rises through zero with an ε₂ under 2, or under 5 if that zero is sharp. The strongest peak of energy loss can lie far higher. Over 8 eV ε₁ often grazes zero, so the plasmon can be many eV wide, and another zero could have counted. Its energy hasn't been tested against measurement."], "values": {"unscreened_plasma_energy_of_free_electrons_eV": 2.34, "least_unscreened_plasma_energy_over_polarisations_eV": 1.99, "polarisation_of_plasmon_and_onset": "along c", "lowest_plasmon_eV": 17.37, "interband_onset_eV": null, "reflectance_percent": {"450 nm": 45, "550 nm": 45, "633 nm": 51, "650 nm": 51}, "permittivity_at_633_nm": {"ε1": 2.1, "ε2": 19}, "interband_ε2": {"0.5 eV": 59, "0.75 eV": 36, "1 eV": 32, "1.25 eV": 27, "1.5 eV": 23, "2 eV": 18, "3 eV": 13, "5 eV": 12}, "colour_CIELAB": {"L*": 74, "a*": 3, "b*": 1, "C*": 3}, "sunlight_absorbed_by_an_opaque_piece_percent": 48, "daylight_through_a_10_nm_film_percent": 28, "width_of_hyperbolic_range_eV": 0.0, "absorption_of_a_small_sphere_in_water_um2_per_um3": {"400 to 700 nm": 14, "700 to 1350 nm": 5.5}, "mean_interband_ε2_from_800_to_2500_nm": 33}, "structure": {"cell": {"a": 8.094, "c": 5.66}, "sites": [["Ti", "4d", "1/3", "2/3", 0], ["Ti", "6g", 0.2476, 0, 0.25], ["Sn", "6g", 0.5978, 0, 0.25], ["S", "2b", 0, 0, 0]], "relaxed_in": "r²SCAN", "starting_structure": "a guess, made by putting other elements into another crystal's structure, and relaxing or resizing it with learned potentials"}, "ground_state": {"method": "r²SCAN", "program": "dft", "energy_above_hull_meV_per_atom": 0, "magnetic_order": "none"}, "notes_on_the_results": {"notes": ["The free electrons' plasma energy is 2.34 eV (2.0 across c and 2.9 along c). The plasmon is given for light polarised along c, where the crystal conducts best. That polarisation's ε₁ first rises through zero at 0.72 eV, but with an ε₂ of 39 that is too damped to count as a plasmon. The lowest zero that is sharp, or has little loss, is the plasmon at 17.37 eV.", "Up to 8 eV, the mean ε₂ of the transitions between bands has a local peak of 12 at 4.6 eV. For light polarised along c, the ε₂ of the transitions between bands is already over 1 at 0.3 eV, the lowest energy that is looked at, so no onset is given. A clear window, in which it stays under 1 just above the plasmon, is looked for only where the plasmon lies under 5 eV.", "At 633 nm, depending on the polarisation, it reflects 49% across c and 55% along c, a contrast of 6 points.", "The absorption of a small sphere of it in water has no strong, clear peak between 0.5 and 5 eV, but rises to 43 μm² per μm³ by 5 eV. The sphere's plasmon needs ε₁ near −3.5 and a small ε₂.", "From 5.11 eV to 5.74 eV, ε₁ is negative for one polarisation and positive for another, and that is the widest of several such stretches. But to count as hyperbolic it has to be larger in size than ε₂ in both, and no such range is 0.05 eV wide. Within that stretch it comes nearest at 5.43 eV, where ε is 1.1 + 10i across c and −1.5 + 13i along c."]}, "run_times": {"this_property": ["r²SCAN single point with independent-particle optics (18 atoms, 216 k-points, 255 bands, k·p interpolation between the k-points): 3.1 min on 4 vCPUs (AMD EPYC)."]}}